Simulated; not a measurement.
{"formula": "Fr2LiMnO4", "space_group": "Cmc2_1", "property": "refractive index and optical absorption", "method": {"name": "r²SCAN+U by independent particles, moved to HSE06's gap, without excitons, local fields, phonons or spin–orbit coupling", "program": "dft", "known_error": "We have no test on magnets, and in our tests on 54 other crystals with direct gaps over 1.2 eV, it missed the refractive index measured below the gap by 3% on average."}, "notes": ["In a magnet one shift for all transitions is crude, and those within an ion's own shell, which colour many such crystals, are missing.", "The onsets share the error of HSE06's gap. In our tests on 44 magnetic insulators of 3d metals, HSE06 missed the measured gap, mostly an edge of absorption, by 0.7 eV on average, and was usually too wide.", "Coordinates of k are in the reciprocal axes of the conventional cell.", "The remaining notes are on the crystal's structure and ground state.", "Nearly all the compounds of Fr from which the hull is built are copies of like elements' compounds, so a missing competing phase is likelier than usual.", "In our tests on oxides, the gap in r²SCAN with a U missed measured ones by 0.5 eV on average, and was about as often too wide as too narrow.", "r²SCAN+U can choose the wrong magnetic order, or give one to a crystal that really has none."], "caution": "The crystal's structure or ground state is in some doubt; see the notes after the results.", "values": {"refractive_index_at_long_wavelengths": 1.85, "electronic_permittivity": 3.41, "refractive_index_at_589_nm": 1.89, "refractive_index_at_589_nm_by_polarisation": {"along a": 1.91, "along b": 1.86, "along c": 1.9}, "birefringence_at_long_wavelengths": 0.036, "birefringence_at_589_nm": 0.043, "abbe_number": 25, "onset_of_direct_absorption_at_1_per_μm_eV": 3.72, "onset_above_band_gap_eV": 0.12, "onset_of_direct_absorption_at_10_per_μm_eV": 3.84, "direct_absorption_at_589_nm_per_μm": 0, "efficiency_of_an_ideal_solar_cell_0.5_μm_thick_by_direct_absorption_percent": 0.5}, "structure": {"cell": {"a": 6.064, "b": 12.461, "c": 8.289}, "sites": [["Fr", "4a", 0, 0.0742, 0], ["Fr", "4a", 0, 0.3942, 0.1393], ["Li", "4a", 0, 0.2095, 0.4176], ["Mn", "4a", 0, 0.2976, 0.6991], ["O", "4a", 0, 0.1651, 0.6467], ["O", "4a", 0, 0.3582, 0.5153], ["O", "8b", 0.2317, 0.329, 0.8022]], "relaxed_in": "r²SCAN+U (U = 1.7 eV on Mn)", "starting_structure": "a guess, made by putting other elements into another crystal's structure, with its cell estimated from like compounds, by learned potentials and a fit to DFT's volumes"}, "ground_state": {"method": "r²SCAN+U", "program": "dft", "energy_above_hull_meV_per_atom": 0, "magnetic_order": "antiferromagnetic", "kind_of_order_is_decided_in_this_method": false}, "notes_on_the_results": {"notes": ["Every transition is moved up by 1.39 eV, which makes the least direct gap 3.67 eV, as in HSE06. The band gap in HSE06 is 3.61 eV, and without phonons nothing is absorbed between the two.", "The transition across r²SCAN+U's least direct gap, at the zone-boundary point k = (0, 0, 0.5), is forbidden or nearly so: its Kane energy 2|p|²/m is under 0.01 eV. The first transition at that point whose mean Kane energy is 1 eV or more lies 2.61 eV higher.", "Some polarisation reaches 1 per μm at 3.71 eV, and at 3.80 eV all of them do, a spread of 0.09 eV. By axis, it is first reached at 3.71 eV along a, 3.77 eV along b and 3.80 eV along c.", "Up to 11 eV, the mean ε₂, smoothed by 0.1 eV, has 6 peaks, of which the lowest in energy and the most prominent are 1.6 at 4.0 eV, 3.5 at 6.3 eV, 4.4 at 7.4 eV and 4.3 at 8.4 eV.", "The remaining notes are on the crystal's structure and ground state.", "The magnetic order is undecided, since the lowest states are too close to rank with confidence.", "The gap depends on the order: in r²SCAN+U and on the same k-points, another state, with a net moment of 2.0 μB per formula unit, has a gap that is 0.06 eV narrower."]}, "run_times": {"this_property": ["HSE06 single point (16 atoms, 32 k-points, spin-polarised): 88 s on 16 vCPUs (Intel Xeon).", "r²SCAN+U single point with independent-particle optics, 2 runs (16 atoms, 144 k-points, spin-polarised): 63 s (1 k-point for the optics, 36 empty bands) and 32 min (71 empty bands, k·p interpolation between the k-points) on 16 vCPUs.", "Together these used 9.3 vCPU-hours."]}}